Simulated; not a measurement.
{"formula": "CeO2", "space_group": "Fm-3m", "property": "the elastic constants, and the bulk, shear and Young's moduli", "method": {"name": "small strains, starting from the crystal as relaxed in PBE+D3", "program": "our DFT code", "run_in": "PBE+D3", "as_run": ["Our DFT code strained the relaxed crystal, in PBE+D3."], "in_general": "The cell is strained slightly along each independent direction, its atoms are relaxed, and the elastic constants are read from the stresses, in the ground state's own method and magnetic order. The moduli are Hill's means for a dense polycrystal at 0 K. They say how a perfect crystal gives at first, and nothing of when it yields or breaks. Our DFT code, VASP or ABINIT gives the forces and stresses, and our own scripts fit the constants to them. Outside our DFT code they also relax the atoms, and they correct VASP's stress for its cutoff."}, "notes": ["Our DFT code strained the relaxed crystal, in PBE+D3."], "values": {"bulk_modulus_in_GPa": 181, "shear_modulus_in_GPa": 75, "Young's_modulus_in_GPa": 197}, "structure": {"cell": {"a": 5.433}, "sites": [["Ce", "4a", 0, 0, 0], ["O", "8c", 0.25, 0.25, 0.25]], "relaxed_in": "PBE+D3", "starting_structure": "a measured one from the Crystallography Open Database"}, "notes_on_the_results": {"notes": ["Elastic constants in GPa (atoms relaxed under strains of about 1%): C₁₁ = 342, C₁₂ = 100, C₄₄ = 53.6.", "A polycrystal, by Hill's mean: bulk modulus 181 GPa, shear modulus 74.7 GPa, Young's modulus 197 GPa, Poisson's ratio 0.32."]}, "run_times": {"this_calculation": ["Our DFT code, PBE+D3 relaxation in a fixed cell for the elastic constants, 2 runs (3 atoms, 432 k-points, 3 steps): 4 to 11 s each on 4 vCPUs (Intel Xeon)."]}}